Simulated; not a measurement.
{"formula": "YPd9Ga2", "space_group": "P4/mmm", "property": "relaxed structure and formation energy", "method": {"name": "r²SCAN", "program": "dft", "known_error": "On alloys and other crystals with few anions or none in our tests, it missed measured formation enthalpies by 0.05 eV per atom and volumes by 1.5% on average. Its competing phases and elements may have used any of our builds. Put on one zero, their energies agreed within 0.13 meV per atom in nine of ten, but about one magnetic run in fifty ended in another state."}, "notes": ["A learned potential took the relaxation's first steps, and DFT finished it. No distortion of lower symmetry was looked for, except any that an order of spins or orbitals brings, so the crystal may be unstable against one.", "The hull is built from a list of measured and predicted phases of these elements, in the same method. Most of those were relaxed by a learned potential and then loosely by DFT, which in a few left the potential's cell as it was.", "In our tests the cohesive energies of 22 transition metals missed by 0.4 eV per atom on average, and a compound carries its elements' errors in proportion.", "The states at the Fermi level are averaged over about 0.1 eV.", "A label such as Pd1 counts that element's sites, in the structure's order.", "The formation energy is relative to hcp Y (ferromagnetic in r²SCAN, unlike the real metal; the moments lower that metal by about 40 meV per Y atom), fcc Pd (ferromagnetic in r²SCAN, unlike the real metal; the moments lower that metal by about 10 meV per Pd atom) and α-Ga.", "Our list of phases has no other structure of this formula, so none was compared."], "values": {"formation_energy_eV_per_atom": -0.591, "energy_above_hull_meV_per_atom": 41, "cohesive_energy_eV_per_atom": 4.48, "band_gap_eV": 0.0, "states_at_fermi_level_per_eV_per_atom": 0.66, "unenhanced_sommerfeld_coefficient_mJ_per_K2_per_mol_of_atoms": 1.55, "density_g_per_cm3": 10.58, "volume_Å3_per_atom": 15.52, "magnetic_order": "none", "dimensions_of_bonding": 3, "is_polar": false, "nearest_neighbours_Å": {"Pd–Ga": 2.71, "Pd–Pd": 2.71, "Y–Pd": 2.84}, "neighbours": {"Y": "12 Pd (4 at 2.84 and 8 at 2.91 Å) [cuboctahedron]", "Pd1": "4 Y at 2.84 Å and 8 Pd at 2.91 Å [cuboctahedron]", "Pd2": "4 Ga at 2.71 Å and 8 Pd (4 at 2.73 and 4 at 2.84 Å) [cuboctahedron]", "Pd3": "8 Pd (4 at 2.71 and 4 at 2.73 Å) and 4 Ga at 2.84 Å [cuboctahedron]", "Pd4": "8 Pd (2 at 2.71, 4 at 2.84 and 2 at 2.91 Å), 2 Ga at 2.73 Å and 2 Y at 2.91 Å [cuboctahedron]", "Ga": "12 Pd (4 at 2.71, 4 at 2.73 and 4 at 2.84 Å) [cuboctahedron]"}, "shortest_distances_of_other_pairs_Å": {"Ga–Ga": 3.63, "Y–Ga": 3.96}, "lowest_mixture_of_other_formulas": [{"formula": "Pd13Ga5", "space_group": "C2/m", "share_of_atoms": 0.5, "formation_energy_eV_per_atom": -0.558, "structure_is_from": "the Materials Project"}, {"formula": "YPd3", "space_group": "Pm-3m", "share_of_atoms": 0.333, "formation_energy_eV_per_atom": -0.883, "structure_is_from": "the Materials Project"}, {"formula": "Pd5Ga", "space_group": "Pnma", "share_of_atoms": 0.167, "formation_energy_eV_per_atom": -0.351, "structure_is_by_analogy": true}], "energy_above_that_mixture_meV_per_atom": 41}, "structure": {"cell": {"a": 4.017, "c": 11.541}, "sites": [["Y", "1a", 0, 0, 0], ["Pd", "1c", 0.5, 0.5, 0], ["Pd", "2e", 0, 0.5, 0.5], ["Pd", "2h", 0.5, 0.5, 0.3398], ["Pd", "4i", 0, 0.5, 0.1827], ["Ga", "2g", 0, 0, 0.3427]], "relaxed_in": "r²SCAN", "before_relaxation": {"source": "a calculated one from the Alexandria database", "space_group": "P4/mmm", "cell": {"a": 4.032, "c": 11.782}, "sites": [["Y", "1a", 0, 0, 0], ["Pd", "1c", 0.5, 0.5, 0], ["Pd", "2e", 0, 0.5, 0.5], ["Pd", "2h", 0.5, 0.5, 0.3396], ["Pd", "4i", 0, 0.5, 0.1817], ["Ga", "2g", 0, 0, 0.3426]]}}, "notes_on_the_results": {"notes": ["The relaxed crystal is itself among the listed phases, one from Alexandria.", "No lower state came from starting with parallel spins."]}, "run_times": {"relaxation_and_ground_state": ["The learned potential PET-MAD, first guess at the structure, which DFT may not use (12 atoms): 15 s on 4 vCPUs (AMD EPYC).", "r²SCAN single point, 5 runs (12 atoms): from 13 s (50 k-points, spin-polarised) to 39 s (432 k-points) on 4 vCPUs (Intel Xeon), summing to 2.2 min.", "r²SCAN relaxation (12 atoms, 196 k-points, 5 steps): 7 s on 16 vCPUs (Intel Xeon).", "r²SCAN single point with band energies (12 atoms, 256 k-points, bands at 115 k-points): 11 s on 16 vCPUs (Intel Xeon).", "Together these used 15 vCPU-minutes."]}}